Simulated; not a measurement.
{"property": "migration barrier of a dopant or an impurity", "host": "Cu2O", "host_structure": "cuprite", "guest": "Cr", "defect": "interstitial Cr", "charge": 1, "unpaired_electrons": 5, "choice_of_charge": "A rough first look in r²SCAN tried the charges +3, +2, +1 and 0, and set aside +3, for which it had no lowest form that held its carriers. This one was taken as the lowest of the rest over part of the gap. It needn't be the stable one at a given Fermi level.", "definition": "The highest point of the lowest path that was found on which the guest can travel without end in at least one direction, counted from the defect's lowest form (a form is a relaxed local minimum), at a fixed charge and spin. As for diffusion in equilibrium, the path needn't pass through that form, though a guest that starts there has to get out of it first. The guest may take a host atom's site while that atom stays beside it (within 3.3 Å for the lowest form, unless the path has a lower one, and about 4.7 Å on the way, or 0.3 Å more in the larger cell). It leaves out the energy to form the defect, and any trapping at others.", "method": "Plane-wave PAW DFT in our DFT code, on the host's r²SCAN lattice, with the supercell fixed and all atoms free. Forms were relaxed from many starts and joined by climbing-image elastic bands, in r²SCAN at 420 eV, in 96 sites with one mean-value k-point. The search then went on from its low forms and hops in 192 sites with one mean-value k-point. In all it took 372 relaxations and 245 bands in r²SCAN. r²SCAN's barrier is from single points on the deciding structures, at 520 eV with 2×2×2 k-points. HSE06's adds to each of those the change from r²SCAN to HSE06 in the 96-site cell, where both relaxed the forms and the bands. HSE06 had no search of its own. The number of unpaired electrons was held, and a path on which it changes could be lower. A charged cell has a uniform background, and no correction, which would nearly cancel in a barrier. There is no zero-point, thermal, spin–orbit or added dispersion term.", "known_errors": "Against measured barriers of interstitials, r²SCAN missed 13 in covalent semiconductors, mostly silicon, by 0.11 eV on average (at worst 0.75 too low); 5 of H, Li and He in TiO₂, SnO₂ and In₂O₃ by 0.42 eV on average (at worst 1.15 too low); and 10 loosely measured ones, most in nitrides, by 0.43 eV on average (at worst 1.15 too low). HSE06 did about as well. None was of a halogen or in HfO₂, ZrO₂ or Al₂O₃, and a measured barrier can include trapping or be along a harder direction. The search can miss a lower form or path. A second one, with other random starts and twice the effort, moved 3 of 97 barriers by over 0.1 eV. VASP, on the same structures, came within 0.02 eV of 18 r²SCAN barriers of closed-shell defects in hosts with a gap, on average, and 0.11 at worst.", "doubts": ["Some of these results are doubtful; see the notes after them."], "migration_barrier_eV": {"r2SCAN": 1.14, "HSE06": 0.59}, "r2SCAN_barrier_is_for_travel": "in all three dimensions", "directions": {"about": "These are r²SCAN's as relaxed, and those by extent count from form A. Directions and planes are in the conventional cell, and stand for their equivalents, which together may span more dimensions than one path does. All but the lowest had a lighter search, and so are upper bounds.", "r2SCAN_barriers_by_extent_of_travel_eV": {"in all three dimensions": 1.16}}, "path": {"about": "Structures and energies here are r²SCAN's as relaxed, before the final single points, and energies count from form A. A letter stands for all of a form's copies by symmetry, and a hop may be taken either way. Up to five of the lowest forms are listed, with those on the path. Other atoms than those named may lie well off their sites.", "forms": {"A": {"r2SCAN_energy_eV": 0.0, "is": "Cr on a site of Cu, with a displaced Cu atom 2.8 Å from it. Nearest to the guest are 3 O at 1.95 to 1.97 Å."}, "B": {"r2SCAN_energy_eV": 0.25, "is": "Cr on a site of Cu, with a displaced Cu atom 3.6 Å from it. Nearest to the guest are 3 O at 1.95 to 1.98 Å."}, "C": {"r2SCAN_energy_eV": 0.34, "is": "Cr on a site of Cu, with a displaced Cu atom 3.4 Å from it. Nearest to the guest are 2 O at 1.96 Å."}, "D": {"r2SCAN_energy_eV": 0.42, "is": "Cr 0.5 Å from a site of Cu, with a displaced O atom 1.9 Å from it, and a host atom on another element's site. Nearest to the guest are 3 O at 1.86 to 1.99 Å."}, "E": {"r2SCAN_energy_eV": 0.43, "is": "Cr on a site of Cu, with a displaced Cu atom 2.5 Å from it. Nearest to the guest are 2 O at 1.94 to 2.00 Å."}, "F": {"r2SCAN_energy_eV": 0.43, "is": "Cr on a site of Cu, with a displaced Cu atom 3.0 Å from it. Nearest to the guest are 3 O at 1.91 to 1.96 Å."}, "G": {"r2SCAN_energy_eV": 0.54, "is": "Cr 0.5 Å from a site of Cu, with a displaced Cu atom 2.8 Å from it. Nearest to the guest are 2 O at 1.89 to 1.96 Å."}, "H": {"r2SCAN_energy_eV": 0.94, "is": "Cr between the sites. Nearest to the guest are 2 O at 1.98 Å."}}, "hops": [{"hop": 1, "between": ["A", "B"], "largest_moves": "Cu by 1.7 Å, Cu by 1.2 Å and O by 1.0 Å", "r2SCAN_energies_along_it_eV": [0.0, 0.05, 0.11, 0.22, 0.29, 0.27]}, {"hop": 2, "between": ["C", "B"], "largest_moves": "O by 1.4 Å", "r2SCAN_energies_along_it_eV": [0.34, 0.4, 0.66, 0.76, 0.68, 0.55, 0.37, 0.27]}, {"hop": 3, "between": ["C", "E"], "largest_moves": "Cu by 3.0 Å", "r2SCAN_energies_along_it_eV": [0.34, 0.45, 0.58, 0.54, 0.57, 0.61, 0.64, 0.64, 0.63, 0.5, 0.43]}, {"hop": 4, "between": ["H", "E"], "largest_moves": "Cu by 2.0 Å and Cr by 1.9 Å", "r2SCAN_energies_along_it_eV": [0.94, 1.0, 1.16, 0.86, 0.6, 0.47, 0.43], "is_the_highest": true, "its_moments_or_occupations_change_on_the_way": true}, {"hop": 5, "between": ["C", "C"], "largest_moves": "Cu by 1.7 Å and Cu by 1.7 Å", "r2SCAN_energies_along_it_eV": [0.34, 0.38, 0.5, 0.51, 0.51, 0.51, 0.38, 0.34]}], "a_sequence_of_hops_that_repeats": [1, 2, 3, 4, 4, 3, 5, 2, 1], "at_the_highest_saddle": "Nearest to the guest are 1 O at 1.93 Å and 1 O at 2.23 Å."}, "other_spins_with_energies_over_this_lowest_form": [{"unpaired_electrons": 3, "lowest_form_eV": {"r2SCAN": 0.26, "HSE06": 0.45}, "top_of_its_path_eV": {"r2SCAN": 1.13, "HSE06": 1.81}}], "r2SCAN_as_relaxed_by_sites_in_the_supercell_eV": {"96": 1.16, "192": 1.16, "96, for the larger cell's form and saddle": 1.15}, "structures": {"about": "The cells are the host's r²SCAN ones. The atoms are those within 4.5 Å of the guest, in Å from it, as r²SCAN relaxed them. The saddle needn't lie beside the lowest form.", "space_group": "Pn-3m (224)", "conventional_cell_ang": [[4.246, 0.0, 0.0], [0.0, 4.246, 0.0], [0.0, 0.0, 4.246]], "supercell_ang": [[8.491, 8.491, 8.491], [-8.491, 8.491, -8.491], [-8.491, 8.491, 8.491]], "lowest_form": ["Cr 0.00 0.00 0.00", "O 0.87 -1.03 -1.41", "O -1.12 1.03 -1.23", "O 1.00 -1.10 1.29", "Cu -0.13 -2.52 -1.11", "Cu -0.06 2.08 1.99", "Cu 2.02 2.05 -0.20", "Cu -2.17 0.03 2.02", "Cu -2.19 2.06 -0.13", "Cu 2.08 0.04 2.21", "Cu 2.13 -2.17 0.24", "Cu -0.10 2.11 -2.32", "Cu -0.10 -2.18 2.26", "Cu -2.18 -0.05 -2.26", "Cu 1.91 0.04 -2.76", "Cu -2.39 -2.38 0.11", "O 2.95 0.95 -1.34", "O 1.02 3.12 0.92", "O -1.13 1.09 3.10", "Cu -0.08 -1.49 -3.18", "O -3.27 -1.02 1.00", "Cu 4.05 0.00 -0.20", "O -1.45 -3.73 -0.75", "Cu -0.05 4.21 -0.11", "Cu -0.11 0.03 4.21", "Cu -4.36 0.01 -0.06"], "highest_saddle": ["Cr 0.00 0.00 0.00", "O -1.37 0.04 1.36", "O 0.95 1.77 -0.98", "Cu -0.45 -2.39 0.30", "O 0.98 -2.14 -1.01", "Cu 2.37 1.02 0.05", "Cu -0.08 0.99 -2.39", "Cu -0.25 1.00 2.48", "Cu -2.50 0.98 0.24", "Cu -0.08 2.93 0.05", "Cu 2.05 -1.14 -2.09", "Cu 1.91 -1.25 2.19", "Cu -2.21 -1.29 -1.89", "O 3.11 -0.20 1.25", "O -1.28 -0.24 -3.11", "Cu -2.20 -1.39 2.17", "Cu 2.03 -3.27 0.02", "Cu -0.03 -3.28 -2.08", "O 1.00 1.99 3.38", "O -3.40 1.96 -1.02", "Cu 1.97 2.93 -2.00", "O 0.86 -2.33 3.26", "O -3.34 -2.35 -0.88", "Cu 2.02 3.00 2.24", "Cu -0.27 -3.52 2.40", "Cu -2.28 2.98 -2.04", "O -1.16 3.98 1.13", "Cu 4.16 -1.26 0.16", "Cu -2.50 -3.56 0.25", "Cu -0.19 -1.27 -4.17", "Cu -2.26 3.00 2.24", "O 3.12 -0.09 -3.14"]}, "notes_on_the_results": {"doubts": ["The search reached its limit of time before it had tried every likely hop, so a lower path is likelier than usual.", "In HSE06, in the smaller cell, the end of a hop relaxed to below the form that HSE06's barrier counts from, so that barrier may be too low by about 0.2 eV."]}, "warnings_in_any_run_including_those_set_aside": {"cutoff_below_recommended": "The cutoff of 420 eV is below the recommended 500 eV.", "changed_orbitals": "An atom's p, d or f electrons moved to other orbitals or atoms between two SCF runs.", "changed_spin": "The magnetic moment of an atom or the cell changed by 0.2 Bohr magnetons between two SCF runs.", "neb_electronic_states": "The barrier may be based on energies from two different electronic states.", "neb_end_point": "The last end point has a residual force of 1.6 eV/Å, so the barrier from this end point is underestimated.", "barrier_in_doubt": "The path is highest at an end point, so it has no barrier, to the accuracy of force_tolerance.", "gap_may_close": "The band gap may be spurious or overestimated because this calculation uses exact exchange with too few k-points."}, "run_times": ["a first look at one charge, with several r²SCAN relaxations side by side, in our DFT code (97 atoms): 1,588 s on 16 vCPUs (AMD EPYC).", "a stretch of the search, which is many r²SCAN relaxations and elastic bands, in our DFT code, 20 runs (97 atoms): 3,446 to 8,334 s each on 16 vCPUs (AMD EPYC).", "r²SCAN single point, in our DFT code, 6 runs (97 atoms): 31 to 71 s each on 16 vCPUs (AMD EPYC).", "a stretch of the search, which is many r²SCAN relaxations and elastic bands, in our DFT code, 13 runs (193 atoms): 2,511 to 9,437 s each on 32 vCPUs (AMD EPYC, Intel Xeon).", "r²SCAN single point, at the higher cutoff and on the finer mesh, in our DFT code, 11 runs (193 atoms): 598 to 1,636 s each on 16 vCPUs (AMD EPYC, Intel Xeon).", "relaxations in r²SCAN and then in HSE06, in our DFT code, 4 runs (97 atoms): 630 to 1,055 s each on 16 vCPUs (Intel Xeon).", "elastic bands in r²SCAN and then in HSE06, with their ends' relaxations, in our DFT code, 7 runs (97 atoms): 4,031 to 11,707 s each on 16 vCPUs (Intel Xeon).", "elastic bands in r²SCAN and then in HSE06, with their ends' relaxations, in our DFT code, 5 runs (97 atoms): 2,996 to 8,334 s each on 32 vCPUs (Intel Xeon).", "HSE06 single point, in our DFT code, 2 runs (97 atoms): 209 to 455 s each on 16 vCPUs (AMD EPYC, Intel Xeon)."]}